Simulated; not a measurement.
{"formula": "In4(P2S6)3", "space_group": "P2_1/c", "property": "relaxed structure and ground state", "method": {"name": "BEEF-vdW", "program": "VASP 6.6.1", "in_general": "The crystal is relaxed with density functional theory in VASP, a plane-wave PAW code, using BEEF-vdW, a nonlocal van der Waals functional that was trained on molecules, solids and surfaces, with spin. DFT starts from a learned potential's guess (PET-MAD or PET-OMat) where that lies near the starting structure, and from the starting structure too where the guess goes far. A few collinear magnetic orders are tried wherever a moment survives, and the relaxation keeps the starting symmetry unless such an order lowers it. All this is at 0 K, for perfectly ordered crystals, without zero-point energy, spin–orbit coupling or a Hubbard U. VASP gives the energies, forces and stresses, and our own optimiser moves the atoms and the cell, with the stress corrected for the finite cutoff."}, "notes": ["Its formula, as written here, counts as 2 formula units."], "values": {"volume_Å3_per_atom": 24.89, "density_g_per_cm3": 2.91, "formation_energy_eV_per_atom": -0.378, "band_gap_eV": 1.4, "least_direct_gap_eV": 1.43, "magnetic_order": "none"}, "structure": {"cell": {"a": 7.278, "b": 10.733, "c": 18.659, "beta": 106.99}, "sites": [["In", "4e", 0.0023, 0.1492, 0.3238], ["In", "4e", 0.0011, 0.1796, 0.0108], ["P", "4e", 0.1606, 0.0089, 0.8532], ["P", "4e", 0.1621, 0.5137, 0.6844], ["P", "4e", 0.1615, 0.0034, 0.5148], ["S", "4e", 0.2338, 0.5048, 0.5841], ["S", "4e", 0.2341, 0.5095, 0.9187], ["S", "4e", 0.235, 0.1723, 0.914], ["S", "4e", 0.2425, 0.0157, 0.7588], ["S", "4e", 0.2406, 0.6553, 0.0793], ["S", "4e", 0.2467, 0.6487, 0.4135], ["S", "4e", 0.247, 0.6733, 0.7416], ["S", "4e", 0.2501, 0.1435, 0.244], ["S", "4e", 0.2488, 0.1541, 0.5819]], "relaxed_in": "BEEF-vdW", "starting_structure": "a measured one from the Crystallography Open Database", "before_relaxation": {"space_group": "P2_1/c", "cell": {"a": 6.842, "b": 10.528, "c": 18.266, "beta": 107.67}, "sites": [["In", "4e", 0.0017, 0.1505, 0.3237], ["In", "4e", 0.0024, 0.1801, 0.012], ["P", "4e", 0.1702, 0.008, 0.8538], ["P", "4e", 0.1697, 0.5129, 0.6851], ["P", "4e", 0.1706, 0.0023, 0.5161], ["S", "4e", 0.2454, 0.5045, 0.5837], ["S", "4e", 0.2462, 0.5104, 0.918], ["S", "4e", 0.2476, 0.1735, 0.9162], ["S", "4e", 0.2523, 0.0173, 0.7567], ["S", "4e", 0.2518, 0.6574, 0.0814], ["S", "4e", 0.259, 0.6532, 0.4138], ["S", "4e", 0.2588, 0.674, 0.7457], ["S", "4e", 0.261, 0.149, 0.2445], ["S", "4e", 0.2622, 0.155, 0.5847]]}}, "measured": ["Measured at an unlisted temperature: a = 6.842 Å, b = 10.528 Å, c = 18.266 Å and β = 107.67° (Diehl and Carpentier, Acta Crystallographica B 34, 1097, 1978; COD 2106499). The relaxed volume is 11.2% larger. In the measured cell, the relaxed fractional coordinates put every atom within 0.10 Å of its measured place."], "notes_on_the_results": {"notes": ["Relaxed In₄(P₂S₆)₃ (its formula unit is taken as In₂P₃S₉): space group P2_1/c, 56 atoms in the primitive cell, 24.89 Å³ per atom, 2.91 g/cm³", "Neighbours: In1 and In2 have 6 S at 2.61 to 2.88 Å [InS₆ octahedron, angles 79 to 107°]. P1, P2 and P3 have 3 S at 2.02 to 2.09 Å and 1 P at 2.25 Å. S1, S3 and S5 have 1 P at 2.07 to 2.09 Å and 2 In at 2.70 to 2.88 Å. S2, S4, S6, S7, S8 and S9 have 1 P at 2.02 to 2.03 Å and 1 In at 2.61 to 2.67 Å (P–S–In 99 to 108°). The shortest In–In distance is 3.88 Å.", "The strongest bonds, judged by their lengths, form layers, and the shortest contact between those is S–S at 4.07 Å.", "Formation energy: −0.378 eV per atom, from tetragonal In (space group I4/mmm), black P (space group Cmce; measured enthalpies usually start from red P or else from white P, which lies higher) and orthorhombic S₈ (space group Fddd).", "Magnetism: no moments survive from a start with parallel spins.", "Band gap (BEEF-vdW): 1.40 eV, indirect, from the zone-boundary point k = (0.5, 0, 0) to Γ. The least direct gap is 1.43 eV, at Γ. Here k is in the reciprocal axes of the conventional cell."]}, "run_times": {"this_calculation": ["The learned potential PET-MAD, first guess at the structure, which DFT may not use (56 atoms): 12 s on 4 vCPUs (Intel Xeon).", "VASP, BEEF-vdW single point (56 atoms, 4 k-points, spin-polarised, light settings): 5.2 min on 32 vCPUs (AMD EPYC).", "The learned potential PET-OMat, finite-difference Hessian to precondition DFT's relaxation, 2 runs (56 atoms): 22 to 30 s each on 4 vCPUs (AMD EPYC).", "VASP, BEEF-vdW relaxation, 2 runs (56 atoms): 20 min (4 k-points, 6 steps) and 31 min (16 k-points, 3 steps) on 32 vCPUs.", "VASP, BEEF-vdW single point with band energies (56 atoms, 12 k-points, bands at 44 k-points): 48 min on 32 vCPUs (AMD EPYC).", "Together these used 55 vCPU-hours."]}}